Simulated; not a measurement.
{"film": "amorphous SiBCN with 8% H", "guest": "W", "method": "Plane-wave PAW DFT in our DFT code, at Γ, in fixed periodic cells with one added atom of the guest. Many starts were proposed by a learned potential, and r²SCAN found every structure here, with a cutoff of 330 eV, coarse grids and a held total spin. Energies are single points at those structures, with a free spin and the program's search for lower electronic states, in r²SCAN, r²SCAN+rVV10 and PBEsol at 570 eV, and in HSE06 and DD-PBE0 at 510 eV. (The cutoffs are smooth, and the program's warnings quote their upper ends, 10% higher.) Another method may prefer another site, spin or path than r²SCAN's. DD-PBE0 is PBE0 with 1/ε∞ of exact exchange, here 0.27. A full shell with a wide gap was tested for a magnetic state only in r²SCAN. There is no spin–orbit coupling, and no thermal or zero-point term. A cell's highest filled and lowest empty Kohn–Sham levels are given where they lie at the guest, shifted for its images, which can put them outside the gap.", "cells": "The film is modelled by 5 periodic cells, with no surface, which were chosen from 12 for a low energy and a wide gap. Each was built from chosen groups, with no dangling bond, by Wooten, Winer and Weaire's bond switching on our own rough springs, at a chosen 2.3 g/cm³, so its chemistry is assumed, and a deposited film has more defects. The learned potential PET-MAD-S 1.6 then relaxed each, with or without a brief anneal, and kept whichever of 20 or more local disturbances lowered it, and r²SCAN+rVV10 relaxed it to zero stress. This record uses 3 of them. Once relaxed, the first has a threefold Si, a twofold B and two threefold C, and the second a twofold N.", "check_against_measurements": "We found no measured energy of solution or charge level to check these against. Ten ions' bonds in silica, two silicate glasses and As₂Se₃ were a mean of 3.7% from those in X-ray absorption, and mostly too long, which missed our mark of 3%. The measured ions have compensating charges nearby, which these lack, and six are in a glass of another composition.", "known_errors": "Cells scatter by a median 0.14 eV, and in 10 trials another seed's first search moved the stablest energy by a mean of 0.15 eV (each about 6% of a typical one), and at worst by 0.65 eV. In cells four times as large, 9 energies at charge +1 moved by a mean of 0.02 eV (about 1%), 16 at +2 by 0.10 eV (2%), and 10 at higher charges by 0.25 eV (5%), and at worst by 0.53 eV. About a tenth of charged sites have a potential that is centred away from the guest, and can be further off. VASP's r²SCAN, at the same structures, differed from 21 energies of solution by a mean of 0.04 eV (1.5%). A search twice as hard found a site over 0.1 eV lower for 16 of 81 charges, and ended that much higher for 3. Real films have rarer and deeper sites, and other defects, than a few small cells do, and their density may differ.", "film_alone": {"atoms_in_a_cell": {"Si": 28, "B": 24, "N": 54, "C": 8, "H": 10}, "density_g_per_cm3": 2.4, "r²SCAN_permittivity_at_Γ_as_a_median_of_three_cells": {"static": 6.78, "optical": 3.76}, "gap_at_Γ_eV": {"r²SCAN": 2.57, "r²SCAN+rVV10": 2.55, "PBEsol": 2.1, "HSE06": 3.32, "DD-PBE0": 4.23}, "flaws_summed_over_these_cells": {"Si with 3 bonds": 1, "Si with 5 bonds": 1, "B with 2 bonds": 1, "N with 4 bonds": 4, "C with 3 bonds": 2, "N with 2 bonds": 1, "B with 4 bonds": 2}}, "definitions": "An energy of solution is that of moving one atom from its own crystal (bcc W, relaxed in each semilocal method on a dense mesh), or from the vacuum, to the lowest site found in a cell. Any electrons go to or from the middle of that method's gap. A real contact sets another Fermi level, and each eV higher adds the charge × 1 eV, so a negative energy needn't mean that the metal dissolves. A charge is the whole cell's, and needn't be the guest's oxidation state. Its images are corrected by Kumagai and Oba's scheme. Charges from 0 to +4 were tried. A learned potential relaxed over 100 starts in a cell, in its voids and its bonds, and at each charge r²SCAN relaxed the lowest few and some others. The guest replaces no atom, so a slow reaction with the film could end lower. A charge has values only if r²SCAN leaves no loose electron, hole or spin in the film in at least half of the cells, though the film's own bonds may take up or give a pair of electrons. A level under 0 or over the gap lies in a band. Two of the film's atoms count as bonded up to 0.33 Å over their covalent radii's sum, unless both are Si, Ge, B or P and they share two or more N, O or C neighbours. A bond is listed as broken or made only if their distance also changes by over 0.5 Å, and a metal's contacts with metals, Si or Ge aren't listed.", "stablest_charge_at_mid-gap": {"r²SCAN": "0", "r²SCAN+rVV10": "0", "PBEsol": "0", "HSE06": "0", "DD-PBE0": "0"}, "its_mean_energy_of_solution_eV": {"from_its_crystal": {"r²SCAN": 0.03, "r²SCAN+rVV10": -0.02, "PBEsol": 0.05}, "from_the_free_atom": {"r²SCAN": -7.9, "r²SCAN+rVV10": -8.38, "PBEsol": -9.1, "HSE06": -7.44, "DD-PBE0": -7.38}}, "references'_moments_μB": {"the_free_atom": 6.0}, "mean_charge_levels_over_the_valence_edge_eV": {"r²SCAN": {"+2/+1": -0.35, "+1/0": 0.7}, "r²SCAN+rVV10": {"+2/+1": -0.36, "+1/0": 0.69}, "PBEsol": {"+2/+1": -0.66, "+1/0": 0.47}, "HSE06": {"+2/+1": 0.29, "+1/0": 1.36}, "DD-PBE0": {"+2/+1": 0.79, "+1/0": 1.86}}, "methods_agree_on": {"the_stablest_charge": true, "the_sign_from_its_crystal": false, "the_sign_from_the_free_atom": true}, "by_charge": {"0": {"mean_from_its_crystal_eV": {"r²SCAN": 0.03, "r²SCAN+rVV10": -0.02, "PBEsol": 0.05}, "mean_from_the_free_atom_eV": {"r²SCAN": -7.9, "r²SCAN+rVV10": -8.38, "PBEsol": -9.1, "HSE06": -7.44, "DD-PBE0": -7.38}, "r²SCAN_lowest_sites": {"cell 1": {"from_its_crystal_eV": -0.63, "film's_bonds_changed": {"broken": {"Si–N": 6, "Si–C": 2, "B–N": 1}, "made": {"Si–N": 3, "Si–C": 2, "Si–Si": 2, "B–N": 2}}, "neighbours_Å": "N 1.95, N 2.04, N 2.04, N 2.16, C 2.24, N 2.33, Si 2.47", "cell's_moment_μB": 0, "lowest_empty_level": {"over_the_film's_valence_edge_eV": 0.94, "share_on_the_guest": 0.48}}, "cell 2": {"film's_bonds_changed": {"broken": {"Si–N": 2, "B–N": 1}, "made": {"Si–N": 1, "Si–B": 1}}, "neighbours_Å": "N 1.96, N 2.02, B 2.13, N 2.16, B 2.20, N 2.25", "guest's_Bader_charge_e": 1.65, "cell's_moment_μB": 0, "highest_filled_level": {"over_the_film's_valence_edge_eV": 0.43, "share_on_the_guest": 0.33}, "lowest_empty_level": {"over_the_film's_valence_edge_eV": 2.0, "share_on_the_guest": 0.49}}, "cell 3": {"from_its_crystal_eV": -0.21, "film's_bonds_changed": {"broken": {"Si–N": 8, "B–N": 3, "B–C": 1}, "made": {"Si–N": 7, "B–N": 5}}, "neighbours_Å": "N 2.03, N 2.07, B 2.10, H 2.52, B 2.60, N 2.62, Si 2.82", "guest's_Bader_charge_e": 1.35, "cell's_moment_μB": 2.0, "guest's_Hirshfeld_moment_μB": 1.55, "highest_filled_level": {"over_the_film's_valence_edge_eV": 0.84, "share_on_the_guest": 0.54}, "lowest_empty_level": {"over_the_film's_valence_edge_eV": 2.29, "share_on_the_guest": 0.35}}}}, "+2": {"mean_from_its_crystal_eV": {"r²SCAN": 2.24, "r²SCAN+rVV10": 2.2, "PBEsol": 2.34}, "mean_from_the_free_atom_eV": {"r²SCAN": -5.68, "r²SCAN+rVV10": -6.16, "PBEsol": -6.8, "HSE06": -5.77, "DD-PBE0": -5.79}, "r²SCAN_lowest_sites": {"cell 1": {"from_its_crystal_eV": 1.03, "charge_correction_in_that_eV": 0.79, "film's_bonds_changed": {"broken": {"Si–N": 4, "B–C": 1}, "made": {"Si–C": 2, "Si–N": 2, "B–N": 1}}, "neighbours_Å": "N 1.93, N 2.03, N 2.08, N 2.28, Si 2.43, N 2.62", "guest's_Bader_charge_e": 1.84, "cell's_moment_μB": 2.0, "guest's_Hirshfeld_moment_μB": 1.39, "highest_filled_level": {"over_the_film's_valence_edge_eV": -0.06, "share_on_the_guest": 0.46}, "lowest_empty_level": {"over_the_film's_valence_edge_eV": 1.3, "share_on_the_guest": 0.52}}, "cell 2": {"charge_correction_in_that_eV": 0.84, "film's_bonds_changed": {"broken": {"Si–N": 6, "B–C": 1, "B–N": 4}, "made": {"Si–N": 4, "B–N": 6}}, "neighbours_Å": "N 2.06, N 2.18, N 2.28, Si 2.40", "guest's_Bader_charge_e": 1.17, "cell's_moment_μB": 2.0, "guest's_Hirshfeld_moment_μB": 2.37, "highest_filled_level": {"over_the_film's_valence_edge_eV": -0.44, "share_on_the_guest": 0.63}, "atoms_within_3.6_Å_of_the_guest_xyz": "N 0.91 -0.88 -1.62; N -0.39 -0.85 1.97; N -0.01 1.83 1.35; Si 2.35 0.33 0.32; B 1.06 -1.04 2.13; H -2.04 0.36 -1.73; B 2.12 -1.71 -1.39; N 2.10 0.12 2.27; C 2.93 -1.38 -0.10; Si 0.87 1.40 2.87; N 1.39 -2.38 1.97; Si 0.39 -0.95 -3.27; N -1.34 -3.20 0.25; Si 0.77 3.36 0.64; Si -0.23 -3.05 1.77; Si -1.38 -0.18 3.26; B -1.00 2.87 1.88"}, "cell 3": {"charge_correction_in_that_eV": 1.12, "film's_bonds_changed": {"broken": {"Si–N": 8, "B–N": 3, "B–C": 1}, "made": {"Si–N": 7, "B–N": 6}}, "neighbours_Å": "N 2.05, N 2.06, N 2.42, N 2.44, H 2.48, C 2.49, B 2.56", "guest's_Bader_charge_e": 1.66, "cell's_moment_μB": 2.0, "guest's_Hirshfeld_moment_μB": 2.03, "highest_filled_level": {"over_the_film's_valence_edge_eV": -0.57, "share_on_the_guest": 0.51}, "lowest_empty_level": {"over_the_film's_valence_edge_eV": 0.69, "share_on_the_guest": 0.4}}}}}, "charges_with_no_value": {"+3": "In r²SCAN a hole lies in the film, or in a new bond between its anions, in most or all of the cells.", "+4": "In r²SCAN a hole lies in the film, or in a new bond between its anions, in most or all of the cells."}, "doubts": ["Some of these results are doubtful; see the notes after them."], "notes_on_the_results": {"doubts": ["No lower charge than the stablest was tried.", "At charge 0 in cell 1, the guest binds to or undoes a flaw of the cell's own (C with 3 bonds, N with 4 bonds, Si with 3 bonds), which may hold some of the charge, and may be rarer in a real film.", "At charge 0 in cell 2, a site that was lower only by the film's own settling was passed over.", "At charge 0 in cell 3, the guest binds to or undoes a flaw of the cell's own (B with 4 bonds, N with 4 bonds), which may hold some of the charge, and may be rarer in a real film.", "At charge 0 in cell 3, a site that was lower only by the film's own settling was passed over.", "At charge 0 in cell 3, the film ends 0.35 eV lower in r²SCAN once the guest is taken out again, and that gain isn't counted.", "At charge 0, the cells' sites rank quite differently in PBEsol than in r²SCAN, so the mean there is probably too high, and its levels unsure.", "At charge +1 in cell 1, the guest binds to or undoes a flaw of the cell's own (C with 3 bonds, N with 4 bonds, Si with 3 bonds, Si with 5 bonds), which may hold some of the charge, and may be rarer in a real film.", "At charge +1 in cell 2, in PBEsol, a hole lies in the film, or in a new bond between its anions.", "At charge +1 in cell 2, the guest binds to or undoes a flaw of the cell's own (N with 2 bonds), which may hold some of the charge, and may be rarer in a real film.", "At charge +1 in cell 2, a site that was lower only by the film's own settling was passed over.", "At charge +1 in cell 3, the guest binds to or undoes a flaw of the cell's own (B with 4 bonds, N with 4 bonds), which may hold some of the charge, and may be rarer in a real film.", "At charge +1 in cell 3, a site that was lower only by the film's own settling was passed over.", "At charge +1 in cell 3, the film ends 0.57 eV lower in r²SCAN once the guest is taken out again, and that gain isn't counted.", "At charge +1, the cells' sites rank quite differently in PBEsol than in r²SCAN, so the mean there is probably too high, and its levels unsure.", "At charge +2 in cell 1, the guest binds to or undoes a flaw of the cell's own (C with 3 bonds, N with 4 bonds, Si with 3 bonds, Si with 5 bonds), which may hold some of the charge, and may be rarer in a real film.", "At charge +2 in cell 2, in r²SCAN, r²SCAN+rVV10 and PBEsol, a hole lies in the film, or in a new bond between its anions.", "At charge +2 in cell 2, the state in r²SCAN, r²SCAN+rVV10, PBEsol, HSE06 and DD-PBE0 has a moment of about 2 μB, but the structure was found with 4.", "At charge +2 in cell 2, the guest binds to or undoes a flaw of the cell's own (N with 2 bonds), which may hold some of the charge, and may be rarer in a real film.", "At charge +2 in cell 2, the film is close to its structure at another charge, which ends 3.27 eV lower in r²SCAN once the guest is taken out, and that gain isn't counted here either.", "At charge +2 in cell 3, the guest binds to or undoes a flaw of the cell's own (B with 4 bonds, N with 4 bonds), which may hold some of the charge, and may be rarer in a real film.", "At charge +2 in cell 3, a site that was lower only by the film's own settling was passed over.", "At charge +2 in cell 3, the film ends 0.57 eV lower in r²SCAN once the guest is taken out again, and that gain isn't counted.", "At charge +2, the cells' sites rank quite differently in PBEsol than in r²SCAN, so the mean there is probably too high, and its levels unsure."]}, "run_times": ["the guest's starting places, by geometry alone, 3 runs: 11 to 22 s each on 4 vCPUs (AMD EPYC 9755, Intel Xeon).", "relaxations with a learned potential, and not DFT, 30 runs (125 atoms): 4 to 32 s each on one shared H100.", "relaxations at each charge, in r²SCAN at the searches' cutoff, in our DFT code, 3 runs (125 atoms): 281 to 312 s each on one H100.", "single points in r²SCAN, then r²SCAN+rVV10, then PBEsol, with the search for lower states, in our DFT code, 18 runs (124 to 125 atoms): 41 to 343 s each on 8 vCPUs (AMD EPYC, AMD EPYC 9755).", "single points in HSE06, then DD-PBE0, with the search for lower states, in our DFT code, 3 runs (124 atoms): 13 to 15 s each on one H200.", "relaxations of the film with the guest taken out, in r²SCAN at the searches' cutoff, in our DFT code, 15 runs (124 atoms): 92 to 701 s each on 4 vCPUs (AMD EPYC, AMD EPYC 9755).", "single points in r²SCAN, with the search for lower states, in our DFT code, 15 runs (124 atoms): 29 to 283 s each on 8 vCPUs (AMD EPYC, AMD EPYC 9755).", "single points in HSE06, then DD-PBE0, with the search for lower states, in our DFT code, 15 runs (125 atoms): 25 to 47 s each on one H100.", "relaxations at each charge, in r²SCAN at the searches' cutoff, in our DFT code, 3 runs (125 atoms): 1,917 to 2,844 s each on 4 vCPUs (AMD EPYC 9755).", "the free atom in r²SCAN, in our DFT code (1 atoms): 44 s on 8 vCPUs (AMD EPYC).", "the free atom in r²SCAN+rVV10, in our DFT code (1 atoms): 45 s on 8 vCPUs (AMD EPYC).", "the free atom in PBEsol, in our DFT code (1 atoms): 18 s on 8 vCPUs (AMD EPYC).", "the free atom in HSE06, in our DFT code (1 atoms): 46 s on 8 vCPUs (AMD EPYC).", "the free atom in DD-PBE0, in our DFT code (1 atoms): 240 s on 8 vCPUs (Intel Xeon).", "the guest's own crystal, relaxed in r²SCAN, in our DFT code (1 atoms): 10 s on 8 vCPUs (AMD EPYC).", "the guest's own crystal, relaxed in r²SCAN+rVV10, in our DFT code (1 atoms): 9 s on 8 vCPUs (AMD EPYC).", "the guest's own crystal, relaxed in PBEsol, in our DFT code (1 atoms): 8 s on 8 vCPUs (AMD EPYC)."]}